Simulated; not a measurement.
{"fragment": "H", "formula": "H", "covered_by": "N*, 4 in the cell, or 3.9 a nm²", "face": "Ru(0001)", "about": "Part of a network of reactions for the thermal atomic layer deposition of Ru on itself. The slab was cut from the crystal at rev-vdW-DF2's lattice (a = 2.711, c = 4.276 Å), and is 6.4 Å thick, with its lowest 50% of atoms held. In rev-vdW-DF2's tests of this slab with Cl, CO and an adatom, a finer k-mesh than the energies' moved an energy of adsorption by up to 0.01 eV (0.5%), a wider cell (where the site was the same) by 0.01 eV (0.6%), and more held layers by 0.07 eV (3.3%), where the percentages are of those energies' mean size.", "method": "Plane-wave PAW DFT in our DFT code. rev-vdW-DF2 made the structures and vibrations, from starts that learned potentials proposed, and r²SCAN+rVV10, optB88-vdW and RPBE are single points on those structures. optB88-vdW is close kin to rev-vdW-DF2, so their agreement shows little. RPBE has no dispersion, so it binds large fragments too weakly, to the slab and to each other. A star marks what is adsorbed. Energies are electronic, with no zero-point energy unless they say so. PET-MAD ran with D3 dispersion. The slab is Ru64, with its lowest 32 atoms held, in a cell of 1.02 nm² by 20 Å, with a dipole correction. Its k-mesh is 2×2 shifted for structures and 3×3 shifted for energies, which are extrapolated from a Gaussian smearing of 0.2 eV. Each energy had a search for lower electronic states. rev-vdW-DF2's also tested for a magnet, and the other methods have spin only where it found one. In a bond or a structure the slab's atoms are marked (s) and the layer's (l), and z is from the slab's highest atom under the layer alone. Atoms count as bonded within 1.22 times the sum of their covalent radii plus 0.1 Å, and hollows of different stacking aren't told apart. Wavenumbers are with the slab held still, so by the reduced mass the stretch of a bond to one of its atoms is too low, by up to about half where that atom is much the lighter. The layer is held still too, so the stretch of a heavy atom's bond to one of its light atoms can be several times too low. The layer's copies are spectators, and whatever the equation names is added to them. Every structure has that same count, which stay whole on the slab but are arranged anew, and its energy is taken against the layer alone, as its own search arranged it, which needn't be the lowest way. What is added can squeeze the spectators into the rest of a small cell, which can cost more than on a wide face at this coverage. Only a metal atom that is added, bare or in a complex, may bond to spectators, and not if one of its ligands is their like. Any other bond to one counts as another species, and so as another step. Whether such a layer would form, or last at a process's temperature, isn't tested here.", "the_layer_alone_in_rev-vdW-DF2": {"copies_by_their_bonds": {"N to 3 Ru": 4}}, "known_errors": ["Against 9 binding energies of H, O and small molecules on Ru, Rh and Ir, derived from measurements, the mean absolute error was 0.33 eV (29% of the mean size) in rev-vdW-DF2, 0.49 (43%) in r²SCAN+rVV10, 0.33 (29%) in optB88-vdW and 0.29 (25%) in RPBE. In rev-vdW-DF2, all of them were too strong. RPBE's error is mostly that of NH₃ and two alkanes, which it binds too weakly or not at all. In rev-vdW-DF2, 7 differences between them of over 0.2 eV (0.61 on average) were 25% off, and 100% had the right sign. So rev-vdW-DF2 missed our pass mark (0.2 eV and 25%, with differences under 50% off and 85% right in sign). Trends between faces are barely tested. No measured case had a halogen, a precursor or a large ligand, or was on Mo or a compound.", "That check is of clean faces. Among spectators only two values were checked, water's binding among O on Ru and CO's barrier to burning among O on Rh (with 0.44 of a layer, against the measured 0.5), and the mean absolute error was 0.18 eV (20% of the mean size) in rev-vdW-DF2, 0.33 (37%) in r²SCAN+rVV10, 0.18 (21%) in optB88-vdW and 0.27 (30%) in RPBE. These are too few for a pass.", "A lower arrangement may exist. A fragment that is no step's reactant has seldom had such a start.", "Of 161 random states and tops on covered faces, a search twice as long from another seed found one lower by over 0.1 eV for 29 (18%), by 1.12 eV at most, and only a higher one for 25. It found one for 1 of the 2 that had none.", "In 14 random cases with no spin in the narrower cells, VASP's r²SCAN+rVV10 gave the saddles' heights over their two ends within 0.008 eV of this program's on average (1.0% of their mean size), and 0.04 eV at worst."], "search": "The learned potential PET-MAD relaxed 56 starts, and then 32 changes to the lowest. Another learned potential relaxed the lowest again. DFT relaxed 5 of the proposed structures.", "reaction": "0.5 H2(g) → H*", "its_energy_eV": {"covered": {"rev-vdW-DF2": -0.47, "r²SCAN+rVV10": -0.56, "optB88-vdW": -0.39, "RPBE": -0.32, "range": "0.24 eV, 55% of their mean size (0.17 eV without RPBE)", "signs": "agree"}, "clean": {"rev-vdW-DF2": -0.62, "r²SCAN+rVV10": -0.73, "optB88-vdW": -0.56, "RPBE": -0.47}}, "rise_from_the_clean_face_eV": {"rev-vdW-DF2": 0.15, "r²SCAN+rVV10": 0.16, "optB88-vdW": 0.16, "RPBE": 0.15, "range": "0.01 eV, 6% of their mean size (0.01 eV without RPBE)", "signs": "agree"}, "in_rev-vdW-DF2": {"bonded": "H to 3 Ru", "bonded_on_the_clean_face": "H to 3 Ru", "bonds_to_the_slab_Å": {"H1–Ru(s)": [1.88, 1.88, 1.93]}, "bader_charge_e": -0.22, "work_function_eV": {"the_layer_alone": 5.59, "with_it": 5.58}, "wavenumbers_cm-1": "713 754 1178", "to_the_nearest_spectators_Å": ["H1–N(l) 3.16", "H1–N(l) 3.16", "H1–N(l) 4.15"], "structure_Å": "H1 0.00 0.00 1.12; Ru(s) -0.02 -1.52 0.01; Ru(s) -1.31 0.76 -0.07; Ru(s) 1.31 0.77 0.01; N(l) 0.00 -3.16 1.04; N(l) 2.73 1.58 1.04; N(l) -1.36 3.92 1.02"}, "run_times": ["a search for a fragment's layers with the learned potential PET-MAD (84 atoms): 798 s on 16 vCPUs (AMD EPYC).", "anneals by molecular dynamics, and relaxations with a learned potential, and not DFT (68 atoms): 113 s on one shared H100.", "relaxations with a learned potential, and not DFT, 2 runs (68 to 69 atoms): 1 s each on one shared H100.", "rev-vdW-DF2 relaxation of a slab in our DFT code, 10 runs (68 to 69 atoms): 31 to 75 s each on 16 vCPUs (AMD EPYC, Intel Xeon).", "rev-vdW-DF2 single point on a slab in our DFT code, with a search for lower electronic states, 4 runs (68 to 69 atoms): 42 to 420 s each on 16 vCPUs (AMD EPYC, Intel Xeon).", "a search for a fragment's poses with the learned potential PET-MAD (65 atoms): 41 s on 16 vCPUs (AMD EPYC).", "a search for a fragment's poses among spectators with the learned potential PET-MAD (69 atoms): 67 s on 16 vCPUs (AMD EPYC).", "r²SCAN+rVV10 single point on a slab in our DFT code, with a search for lower electronic states, 2 runs (68 to 69 atoms): 116 to 251 s each on 16 vCPUs (AMD EPYC, Intel Xeon).", "optB88-vdW single point on a slab in our DFT code, with a search for lower electronic states, 2 runs (68 to 69 atoms): 31 to 41 s each on 16 vCPUs (AMD EPYC, Intel Xeon).", "RPBE single point on a slab in our DFT code, with a search for lower electronic states, 2 runs (68 to 69 atoms): 28 to 62 s each on 16 vCPUs (AMD EPYC, Intel Xeon).", "rev-vdW-DF2 force constants of an adsorbate by finite differences in our DFT code (69 atoms): 145 s on 16 vCPUs (Intel Xeon)."]}